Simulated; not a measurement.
{"material": "amorphous SiO₂/largely crystalline HfO₂ with an oxide layer of 50% Dy and 50% Nb", "family": "dipole layers between amorphous silica and largely crystalline hafnia", "design": {"dopant": "Dy", "codopant": "Nb", "share": 50}, "added_cations_1e14_per_cm2": {"Dy": 3.63, "Nb": 3.63}, "method": "Learned potentials made this structure. NEP89 quenched the two films, and PET-MAD relaxed them, and then, with every mass set to 25 u, melted the middle of the stack at 5000 K, held it at 3200 K for 4.5 ps, cooled it to 1400 K in 9 ps and then to 100 K, and relaxed it. r²SCAN in our DFT code at 500 eV (PAW, Γ point, dipole correction) then relaxed it for up to 12 steps, towards 0.12 eV/Å. Atoms tagged 0 stayed where the potentials put them, and those tagged 2 moved as one body. The undoped stacks' and crystalline oxides' values were calculated beforehand in our DFT code, with the same PAW files. A threshold shift is the vacuum step of a blank, which is the same stack with a layer of HfO₂, less this stack's. The learned potential is poor for open 4f shells, so it melted Y in place of Dy, and only the DFT relaxation tells the two apart. There Dy is trivalent, with its 4f electrons held in the core, so their levels are left out of the gap.", "check_against_measurements": "This method missed its check: for six elements, differences between mean shifts were 0.32 V off, where 0.25 was allowed and predicting no change gives 0.44. That supports a large change's direction, and not its size. The other quantities are unchecked. Measured with Dy alone, in other stacks: about −0.25 V from a 1 nm cap, of which an unknown share reached the interface (Van Elshocht et al., Journal of Vacuum Science and Technology B 27, 209, 2009). No measured shift was compared for Nb.", "limits": "There is no silicon channel, gate metal or fixed charge, and the layer was put at the interface by hand. The potentials have no explicit long-range electrostatics. PET-MAD's energies favour large dipoles more than r²SCAN's do, so it probably exaggerates differences between layers. The slab's free faces can set its gap. The melt's height is fixed by an assumed volume for each oxide, which the added thickness mostly repeats.", "note": "This is one small glass. Its step scatters from glass to glass by 0.6 to 1.2 V, depending on the layer, so only the mean of many is a prediction. A state's shares are as our DFT code divides it among the atoms, and another division would give other shares.", "caution": "Some of these results are doubtful; see the notes after them.", "zero_of_the_shifts": "The blank only adds HfO₂ to HfO₂, which should shift nothing, yet its vacuum step lies 0.26 ± 0.05 V from that of the stack with no layer, for an unknown cause. So the zero of these shifts is unsure by about that much, and those from the blank were mostly more negative than the measured ones.", "threshold_shift_of_all_cells_V": {"mean": -0.308, "standard_error": 0.074, "cells": 126, "mean_from_the_stack_with_no_layer": -0.041}, "r2SCAN": {"vacuum_step_hafnia_less_silica_eV": -0.606, "slab_gap_eV": 3.163, "highest_filled_state_shares": {"O": 0.95, "Si": 0.0, "Hf": 0.05, "Dy": 0.0, "Nb": 0.0}, "lowest_empty_state_shares": {"O": 0.32, "Si": 0.0, "Hf": 0.06, "Dy": 0.03, "Nb": 0.58}, "threshold_shift_V": -0.953, "largest_force_left_eV_per_angstrom": 0.101, "dopants": {"Dy": {"effective_coordination_number": 6.16, "oxygen_bond_angstrom": 2.327, "share_of_its_oxygens_on_Si": 0.3, "share_of_its_oxygens_on_Hf": 0.6}, "Nb": {"effective_coordination_number": 4.27, "oxygen_bond_angstrom": 1.899, "share_of_its_oxygens_on_Si": 0.21, "share_of_its_oxygens_on_Hf": 0.58}}, "Si_O_Si_bridges": 44, "oxygens_on_one_Si": 8, "O_O_bonds": 0}, "structure_from_the_learned_potentials": {"cell_angstrom": [10.5, 10.5, 29.0], "elements": "O O Si O O O O Si Si O O Si O O O Si O O Si Si Si O O Si O O O Si O O Si Si O O O O O Si Si O O O Si Si O O Si O O Si O O O O O O O O O Si O Si Si O O O O Si Si O O Si O Hf O Hf O Hf Hf O O Hf Hf O O O O Hf O O O O O O O Hf O Hf O Hf O Hf O O Hf O O Hf O O O Hf O Hf O O O O O Hf O O O Hf O O O O Hf Hf O Hf Hf Hf O O O Hf O O O O O Hf O O O O O Dy Dy Nb Dy Dy O O O O Nb O O Nb Nb O O O O O", "tags": "011101000101001110010010000011001100010010101110111010100001101011110111112211121121222211222112111112122111222222221111121112121221121222211222111111111111111111111111", "positions_angstrom": [[2.293, 9.936, 7.012], [7.638, 0.642, 10.027], [3.49, 8.474, 13.649], [2.69, 5.508, 10.691], [10.026, 10.475, 7.217], [9.071, 8.4, 10.131], [7.614, 9.796, 5.909], [3.198, 8.731, 6.418], [0.568, 2.601, 8.485], [4.0, 1.686, 12.875], [9.346, 1.275, 5.121], [3.908, 0.43, 11.788], [1.461, 1.271, 8.493], [9.196, 4.045, 5.252], [6.125, 2.975, 11.937], [6.56, 6.079, 9.59], [3.878, 4.298, 15.284], [6.15, 9.936, 8.064], [1.002, 10.329, 7.912], [7.635, 3.092, 12.547], [3.392, 6.002, 7.294], [3.493, 7.612, 7.571], [7.82, 4.581, 13.151], [0.441, 7.893, 5.618], [5.853, 1.203, 6.103], [0.282, 7.858, 7.259], [1.754, 5.787, 7.361], [6.083, 5.442, 6.56], [5.791, 6.627, 13.929], [4.97, 0.419, 10.502], [0.398, 6.431, 8.07], [9.341, 2.633, 6.041], [6.575, 7.52, 10.44], [3.86, 3.202, 10.375], [2.081, 8.043, 5.346], [0.166, 2.857, 6.943], [4.703, 9.292, 5.936], [2.944, 4.302, 9.586], [6.062, 10.117, 6.448], [10.09, 9.16, 5.036], [1.626, 5.559, 13.286], [6.029, 2.026, 8.563], [2.931, 5.708, 12.31], [9.2, 10.286, 5.812], [0.94, 9.386, 9.22], [1.476, 3.754, 9.176], [0.826, 10.442, 11.862], [9.614, 5.577, 7.474], [10.126, 0.541, 10.955], [4.975, 3.913, 11.337], [9.658, 2.338, 9.186], [6.267, 6.156, 8.003], [1.974, 8.742, 14.176], [4.55, 5.86, 6.093], [4.188, 9.653, 12.77], [10.116, 6.56, 5.106], [7.469, 5.895, 5.786], [5.995, 3.833, 6.564], [8.076, 2.392, 7.021], [6.153, 0.571, 9.326], [4.303, 8.43, 15.087], [9.087, 5.544, 5.897], [8.972, 1.525, 10.386], [3.85, 4.76, 8.264], [0.669, 8.727, 11.665], [8.637, 7.045, 12.352], [5.627, 5.058, 10.405], [0.181, 8.336, 10.135], [6.465, 2.39, 7.046], [8.628, 2.769, 11.346], [0.511, 6.806, 9.633], [8.168, 7.246, 10.814], [6.576, 6.81, 20.148], [8.429, 0.344, 19.784], [4.761, 0.414, 21.954], [8.253, 1.675, 23.533], [3.062, 10.093, 20.238], [8.963, 5.237, 16.844], [2.757, 2.072, 17.518], [6.499, 2.826, 23.962], [3.5, 7.182, 12.665], [5.327, 9.834, 16.107], [10.0, 4.261, 22.431], [6.709, 1.565, 19.866], [4.761, 5.663, 21.949], [10.006, 0.385, 23.907], [1.25, 0.419, 21.95], [4.755, 6.923, 23.53], [9.996, 9.614, 20.358], [1.787, 3.844, 17.546], [10.009, 8.076, 23.96], [8.257, 8.391, 22.147], [4.758, 8.39, 22.142], [10.41, 5.95, 15.532], [6.454, 4.335, 20.27], [4.754, 1.676, 23.533], [6.472, 9.548, 20.288], [4.847, 5.674, 19.73], [1.374, 8.491, 18.611], [6.342, 3.035, 18.544], [2.124, 2.302, 15.39], [1.251, 1.676, 23.532], [4.784, 7.138, 18.36], [1.25, 3.143, 22.14], [1.253, 6.926, 23.527], [7.047, 10.432, 15.343], [8.151, 5.824, 9.96], [1.259, 4.092, 19.481], [6.51, 0.385, 23.905], [4.753, 3.137, 22.138], [3.003, 5.634, 23.892], [10.006, 9.513, 22.434], [8.249, 5.669, 21.95], [3.002, 4.256, 22.428], [8.251, 3.142, 22.142], [1.245, 5.666, 21.947], [4.487, 1.981, 18.599], [6.559, 8.183, 16.566], [8.242, 6.768, 18.202], [6.576, 8.195, 18.675], [3.015, 4.757, 20.174], [3.004, 8.073, 23.958], [1.717, 0.417, 17.556], [4.89, 0.369, 19.819], [9.943, 4.443, 20.332], [6.504, 5.634, 23.906], [0.067, 8.603, 16.14], [6.504, 8.075, 23.964], [8.449, 9.192, 16.189], [6.509, 9.509, 22.436], [8.261, 0.418, 21.951], [1.124, 0.142, 19.596], [8.188, 5.51, 19.844], [6.502, 4.26, 22.433], [0.212, 5.791, 18.186], [10.001, 2.827, 23.96], [3.004, 0.384, 23.9], [8.255, 6.923, 23.534], [3.002, 2.825, 23.958], [9.435, 0.531, 15.847], [1.894, 2.177, 19.465], [1.256, 8.393, 22.136], [10.0, 5.635, 23.902], [3.007, 9.509, 22.433], [4.115, 4.57, 12.584], [2.331, 0.34, 11.349], [9.188, 3.395, 15.887], [8.143, 9.586, 18.163], [4.182, 1.055, 15.925], [4.909, 6.21, 16.269], [0.18, 7.458, 13.832], [4.268, 2.529, 14.604], [1.656, 4.527, 15.416], [1.112, 0.158, 15.367], [8.558, 7.797, 14.7], [5.182, 9.821, 18.086], [6.015, 2.676, 14.869], [9.936, 1.364, 19.216], [7.493, 6.28, 13.983], [7.301, 5.561, 15.779], [8.057, 1.973, 13.629], [1.018, 7.313, 17.329], [8.113, 1.899, 15.527], [0.496, 0.288, 13.364], [2.522, 6.527, 16.512], [7.106, 1.923, 17.101], [5.15, 4.621, 17.993], [8.128, 4.133, 18.335]]}, "structure_after_r2SCAN": {"cell_angstrom": [10.5, 10.5, 29.0], "elements": "O O Si O O O O Si Si O O Si O O O Si O O Si Si Si O O Si O O O Si O O Si Si O O O O O Si Si O O O Si Si O O Si O O Si O O O O O O O O O Si O Si Si O O O O Si Si O O Si O Hf O Hf O Hf Hf O O Hf Hf O O O O Hf O O O O O O O Hf O Hf O Hf O Hf O O Hf O O Hf O O O Hf O Hf O O O O O Hf O O O Hf O O O O Hf Hf O Hf Hf Hf O O O Hf O O O O O Hf O O O O O Dy Dy Nb Dy Dy O O O O Nb O O Nb Nb O O O O O", "tags": "011101000101001110010010000011001100010010101110111010100001101011110111112211121121222211222112111112122111222222221111121112121221121222211222111111111111111111111111", "positions_angstrom": [[2.293, 9.936, 7.012], [7.684, 0.602, 9.988], [3.595, 8.344, 13.574], [2.744, 5.436, 10.678], [10.026, 10.475, 7.217], [9.078, 8.342, 10.146], [7.614, 9.796, 5.909], [3.198, 8.731, 6.418], [0.568, 2.601, 8.485], [4.07, 1.554, 12.807], [9.346, 1.275, 5.121], [3.966, 0.314, 11.724], [1.461, 1.271, 8.493], [9.196, 4.045, 5.252], [6.172, 2.771, 11.822], [6.619, 5.979, 9.569], [4.071, 4.062, 15.201], [6.15, 9.936, 8.064], [1.002, 10.329, 7.912], [7.664, 2.892, 12.48], [3.392, 6.002, 7.294], [3.493, 7.612, 7.571], [7.828, 4.363, 13.111], [0.441, 7.893, 5.618], [5.853, 1.203, 6.103], [0.282, 7.858, 7.259], [1.754, 5.787, 7.361], [6.083, 5.442, 6.56], [5.899, 6.458, 13.907], [5.034, 0.346, 10.462], [0.398, 6.431, 8.07], [9.341, 2.633, 6.041], [6.626, 7.361, 10.497], [3.875, 3.112, 10.304], [2.081, 8.043, 5.346], [0.166, 2.857, 6.943], [4.703, 9.292, 5.936], [2.962, 4.248, 9.568], [6.062, 10.117, 6.448], [10.09, 9.16, 5.036], [1.787, 5.388, 13.275], [6.029, 2.026, 8.563], [3.062, 5.577, 12.281], [9.2, 10.286, 5.812], [0.928, 9.366, 9.201], [1.475, 3.748, 9.17], [0.92, 10.413, 11.821], [9.614, 5.577, 7.474], [10.178, 0.499, 10.948], [5.048, 3.758, 11.246], [9.661, 2.285, 9.144], [6.267, 6.156, 8.003], [2.067, 8.588, 14.07], [4.55, 5.86, 6.093], [4.26, 9.525, 12.678], [10.116, 6.56, 5.106], [7.469, 5.895, 5.786], [5.995, 3.833, 6.564], [8.076, 2.392, 7.021], [6.194, 0.562, 9.309], [4.409, 8.287, 14.995], [9.087, 5.544, 5.897], [9.023, 1.465, 10.357], [3.85, 4.76, 8.264], [0.702, 8.703, 11.656], [8.764, 6.811, 12.283], [5.739, 4.874, 10.31], [0.192, 8.322, 10.138], [6.465, 2.39, 7.046], [8.697, 2.734, 11.28], [0.534, 6.792, 9.632], [8.242, 7.113, 10.788], [6.862, 6.475, 20.018], [8.721, -0.006, 19.669], [5.058, 0.056, 21.83], [8.55, 1.318, 23.408], [3.35, 9.748, 20.114], [9.133, 4.939, 16.701], [3.028, 1.776, 17.455], [6.796, 2.469, 23.837], [3.624, 7.053, 12.599], [5.533, 9.578, 16.026], [10.296, 3.904, 22.306], [7.013, 1.227, 19.725], [5.058, 5.306, 21.824], [10.303, 0.028, 23.783], [1.547, 0.062, 21.825], [5.052, 6.566, 23.406], [10.281, 9.258, 20.233], [2.073, 3.571, 17.48], [10.306, 7.719, 23.835], [8.554, 8.034, 22.022], [5.055, 8.033, 22.017], [10.616, 5.699, 15.478], [6.749, 4.003, 20.15], [5.051, 1.318, 23.408], [6.753, 9.208, 20.17], [5.126, 5.341, 19.626], [1.594, 8.198, 18.482], [6.606, 2.713, 18.444], [2.374, 2.035, 15.35], [1.548, 1.319, 23.407], [5.018, 6.826, 18.276], [1.547, 2.786, 22.016], [1.55, 6.569, 23.402], [7.236, 10.155, 15.209], [8.226, 5.747, 9.85], [1.54, 3.768, 19.404], [6.807, 0.028, 23.78], [5.05, 2.78, 22.014], [3.3, 5.276, 23.768], [10.303, 9.156, 22.309], [8.546, 5.312, 21.825], [3.299, 3.899, 22.303], [8.548, 2.785, 22.018], [1.542, 5.309, 21.822], [4.753, 1.682, 18.542], [6.744, 7.906, 16.437], [8.482, 6.463, 18.05], [6.819, 7.871, 18.561], [3.326, 4.393, 20.07], [3.3, 7.716, 23.834], [2.014, 0.108, 17.447], [5.175, 0.049, 19.715], [10.208, 4.087, 20.212], [6.801, 5.277, 23.782], [0.255, 8.333, 16.03], [6.8, 7.718, 23.839], [8.647, 8.925, 16.075], [6.806, 9.152, 22.311], [8.558, 0.061, 21.827], [1.41, -0.217, 19.478], [8.487, 5.188, 19.715], [6.799, 3.903, 22.308], [0.425, 5.49, 18.091], [10.298, 2.47, 23.835], [3.3, 0.027, 23.776], [8.552, 6.566, 23.41], [3.299, 2.468, 23.834], [9.617, 0.254, 15.699], [2.153, 1.854, 19.368], [1.553, 8.036, 22.012], [10.297, 5.278, 23.778], [3.304, 9.152, 22.309], [4.252, 4.454, 12.5], [2.415, 0.232, 11.225], [9.366, 3.114, 15.693], [8.387, 9.256, 18.042], [4.45, 0.832, 15.883], [5.098, 5.931, 16.203], [0.343, 7.196, 13.784], [4.441, 2.294, 14.559], [1.855, 4.25, 15.369], [1.282, -0.082, 15.31], [8.753, 7.523, 14.615], [5.43, 9.514, 17.993], [6.211, 2.435, 14.759], [10.216, 0.986, 19.04], [7.594, 6.074, 13.912], [7.454, 5.303, 15.684], [8.132, 1.694, 13.453], [1.195, 7.009, 17.216], [8.276, 1.614, 15.36], [0.748, 0.36, 13.314], [2.711, 6.25, 16.403], [7.322, 1.638, 16.955], [5.418, 4.312, 17.874], [8.391, 3.819, 18.205]]}, "notes_on_the_results": {"known_limit": "Where our DFT code holds a lanthanide's 4f shell in the core, it uses pslibrary's PAW files with an added f projector. That projector was set by agreement with VASP, so a repeat in VASP isn't wholly independent. "}, "run_times": ["melt and quench of 2 cells with the learned potential PET-MAD, 64 runs (168 atoms): 1,987 to 5,715 s each on 4 vCPUs (AMD EPYC, Intel Xeon).", "r²SCAN relaxation in our DFT code, 127 runs (168 atoms): 121 to 622 s each on 16 vCPUs (AMD EPYC, Intel Xeon).", "HSE06 single point in our DFT code, 4 runs (168 atoms): 424 to 1,151 s each on 16 vCPUs (AMD EPYC, Intel Xeon)."]}